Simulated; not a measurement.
{"formula": "Ca3Pt4Ga7", "space_group": "C2/m", "property": "optical response and colour of a metal", "method": {"name": "r²SCAN", "program": "dft", "known_error": "In our tests on 21 metals, its reflectance near 633 nm missed the measured one by 4 percentage points in the median, but by 19 to 28 in copper, TiN and AuAl₂, and in an earlier test by 38 in VN."}, "notes": ["The spectrum is that of independent particles, without local fields or spin–orbit coupling. The free electrons' damping isn't calculated, but taken as 0.1 eV. The transitions between bands are smeared by 0.1 eV, and their lifetimes, which would smooth peaks and dips, are left out.", "A reflectance is a flat surface's at normal incidence, and the colour is that of its mirror reflection in daylight. They and ε are means over polarisations. The film is free-standing and has that mean ε, and the sunlight is AM1.5G. The sphere is far smaller than the wavelength, and a value for a range is a mean over photon energy.", "The lowest plasmon is taken as the first energy at which ε₁ rises through zero with an ε₂ under 2, or under 5 if that zero is sharp. The strongest peak of energy loss can lie far higher. Over 8 eV ε₁ often grazes zero, so the plasmon can be many eV wide, and another zero could have counted. Its energy hasn't been tested against measurement."], "values": {"unscreened_plasma_energy_of_free_electrons_eV": 3.9, "least_unscreened_plasma_energy_over_polarisations_eV": 2.79, "polarisation_of_plasmon_and_onset": "in the direction in which the crystal conducts best", "lowest_plasmon_eV": 13.96, "interband_onset_eV": null, "reflectance_percent": {"450 nm": 58, "550 nm": 64, "633 nm": 66, "650 nm": 66}, "permittivity_at_633_nm": {"ε1": -11, "ε2": 20}, "interband_ε2": {"0.5 eV": 106, "0.75 eV": 68, "1 eV": 48, "1.25 eV": 33, "1.5 eV": 27, "2 eV": 19, "3 eV": 9.0, "5 eV": 6.3}, "plasmonic_quality_−ε1/ε2_at_633_nm": 0.56, "colour_CIELAB": {"L*": 84, "a*": -1, "b*": 5, "C*": 5}, "sunlight_absorbed_by_an_opaque_piece_percent": 33, "daylight_through_a_10_nm_film_percent": 25, "width_of_hyperbolic_range_eV": 0.0, "absorption_of_a_small_sphere_in_water_um2_per_um3": {"400 to 700 nm": 20, "700 to 1350 nm": 4.0}, "mean_interband_ε2_from_800_to_2500_nm": 52}, "structure": {"cell": {"a": 15.672, "b": 4.309, "c": 9.177, "beta": 123.37}, "sites": [["Ca", "2a", 0, 0, 0], ["Ca", "4i", 0.3033, 0, 0.2979], ["Pt", "4i", 0.1211, 0, 0.8438], ["Pt", "4i", 0.3423, 0, 0.7112], ["Ga", "2c", 0, 0, 0.5], ["Ga", "4i", 0.1541, 0, 0.4297], ["Ga", "4i", 0.3208, 0, 0.9693], ["Ga", "4i", 0.4977, 0, 0.2918]], "relaxed_in": "r²SCAN", "starting_structure": "a calculated one from the Alexandria database"}, "ground_state": {"method": "r²SCAN", "program": "dft", "energy_above_hull_meV_per_atom": 41, "magnetic_order": "none"}, "notes_on_the_results": {"notes": ["The free electrons' plasma energy is 3.90 eV (5.2 along b, 3.3 nearly perpendicular to the bc plane and 2.8 at 7° from c). The plasmon is given for light polarised in the direction in which the crystal conducts best. With the transitions between bands, the lowest plasmon lies at 13.96 eV, where that polarisation's ε₁ rises through zero and ε₂, with the free electrons' part, is 0.85.", "For light polarised in the direction in which the crystal conducts best, the ε₂ of the transitions between bands is already over 1 at 0.3 eV, the lowest energy that is looked at, so no onset is given. A clear window, in which it stays under 1 just above the plasmon, is looked for only where the plasmon lies under 5 eV.", "At 633 nm, depending on the polarisation, the reflectance runs from 61 to 69%, a contrast of 9 points by the unrounded values.", "The absorption of a small sphere of it in water has no strong, clear peak between 0.5 and 5 eV, but rises to 78 μm² per μm³ by 5 eV. The sphere's plasmon needs ε₁ near −3.5 and a small ε₂.", "From 0.72 eV to 0.90 eV, ε₁ is negative for one polarisation and positive for another, and that is the widest of several such stretches. But to count as hyperbolic it has to be larger in size than ε₂ in both, and no such range is 0.05 eV wide. Within that stretch it comes nearest at 0.82 eV, where ε is −48 + 65i along b and 1.6 + 63i at 21° from c."]}, "run_times": {"this_property": ["r²SCAN single point with independent-particle optics (14 atoms, 240 k-points, 120-point k-mesh for the optics, 209 bands, k·p interpolation between the k-points): 83 s on 16 vCPUs (AMD EPYC)."]}}